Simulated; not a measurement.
{"formula": "NaSn(CO3)(PO4)", "space_group": "P2_1/m", "property": "refractive index and optical absorption", "method": {"name": "r²SCAN by independent particles, moved to HSE06's gap, without excitons, local fields, phonons or spin–orbit coupling", "program": "dft", "known_error": "In our tests on 54 crystals with direct gaps over 1.2 eV, it missed the refractive index measured below the gap by 3% on average, while Abbe numbers were about a quarter too high, and absorption near the edge was often only half the measured."}, "notes": ["Local fields, which are strong in a molecule or a molecular ion, would lower the index most along its bonds, and can halve the birefringence, though they hardly changed a carbonate's.", "The remaining notes are on the crystal's structure and ground state.", "The gap in r²SCAN is typically 20 to 30% too narrow, by our tests."], "caution": "The crystal's structure or ground state is in some doubt; see the notes after the results.", "structure": {"cell": {"a": 5.009, "b": 6.489, "c": 9.135, "beta": 88.77}, "sites": [["Na", "2e", 0.0737, 0.25, 0.1126], ["Sn", "2e", 0.7608, 0.25, 0.6628], ["C", "2e", 0.6077, 0.25, 0.927], ["P", "2e", 0.2848, 0.25, 0.4266], ["O", "2e", 0.1277, 0.25, 0.5713], ["O", "2e", 0.4478, 0.25, 0.8153], ["O", "2e", 0.5825, 0.25, 0.4656], ["O", "2e", 0.5365, 0.25, 0.0569], ["O", "2e", 0.8658, 0.25, 0.885], ["O", "4f", 0.2177, 0.0648, 0.3295]], "relaxed_in": "r²SCAN", "starting_structure": "a calculated one from the Materials Project"}, "values": {"refractive_index_at_long_wavelengths": 1.58, "electronic_permittivity": 2.48, "refractive_index_at_589_nm": 1.59, "refractive_index_at_589_nm_by_polarisation": {"along b": 1.54, "at 10° from a": 1.58, "at 11° from c": 1.65}, "birefringence_at_long_wavelengths": 0.106, "birefringence_at_589_nm": 0.11, "abbe_number": 62, "onset_of_direct_absorption_at_1_per_μm_eV": 6.22, "onset_above_band_gap_eV": 0.83, "onset_of_direct_absorption_at_10_per_μm_eV": 7.28, "direct_absorption_at_589_nm_per_μm": 0, "efficiency_of_an_ideal_solar_cell_0.5_μm_thick_by_direct_absorption_percent": 0.0}, "ground_state": {"method": "r²SCAN", "program": "dft", "energy_above_hull_meV_per_atom": 33, "magnetic_order": "none"}, "notes_on_the_results": {"notes": ["Every transition is moved up by 1.19 eV, which makes the least direct gap 5.45 eV, as in HSE06. The band gap in HSE06 is 5.39 eV, and without phonons nothing is absorbed between the two.", "The transition across r²SCAN's least direct gap, at Γ, is forbidden or nearly so: its Kane energy 2|p|²/m is under 0.01 eV. The first transition at that point whose mean Kane energy is 1 eV or more lies 2.08 eV higher.", "Direct absorption that is under 1 per μm, but can still matter in a thick piece, begins at the least direct gap of 5.45 eV.", "Some polarisation reaches 1 per μm at 6.16 eV, and at 6.42 eV all of them do, a spread of 0.26 eV. The first polarisation lies at 12° from a and the last at 15° from c, 86° apart.", "Up to 12 eV, the mean ε₂, smoothed by 0.1 eV, has peaks of 3.3 at 9.1 eV and 1.4 at 10.5 eV.", "The onsets share the error of HSE06's gap. In our tests on crystals other than halides to which it gave 4 to 6 eV, HSE06 missed 14 measured band gaps by 0.4 eV on average, nearly always too narrow, and 28 edges of absorption by as much, either way.", "The remaining notes are on the crystal's structure and ground state.", "The crystal's relaxation moved far from the starting structure."]}, "run_times": {"this_property": ["HSE06 single point with band energies (22 atoms, 16 k-points, bands at 5 k-points): 10 s on 16 vCPUs (AMD EPYC).", "r²SCAN single point with independent-particle optics (22 atoms, 72 k-points, 36-point k-mesh for the optics, 139 bands, k·p interpolation between the k-points): 81 s on 4 vCPUs (Intel Xeon).", "r²SCAN single point with independent-particle optics (22 atoms, 72 k-points, 1 k-point for the optics, 38 empty bands): 37 s on 4 vCPUs (Intel Xeon).", "Together these used 11 vCPU-minutes."]}}